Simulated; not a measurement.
{"formula": "KAl2(PO4)2F·4H2O", "space_group": "Pba2", "property": "large polarons", "method": {"name": "r²SCAN+rVV10, by Fröhlich's model and Feynman's solution of it, from the band masses, the Born charges and the vibrations at Γ, with the response to a field in r²SCAN", "program": "dft", "known_error": "In our tests on six simple semiconductors and halides, the electrons' coupling lay within 20% of the value that follows from measurements in five (listed by Devreese, arXiv:cond-mat/0004497) and was half of it in CuCl (whose measured phonon we took from memory), and holes, edges of d or f bands and compounds of Pb, Bi or Po weren't tested."}, "notes": ["Masses are in electron masses, at the polar phonons' energy from each band edge, and α is the Fröhlich coupling. The model leaves out short-range forces, which can trap a carrier whatever its α.", "Here k is in the reciprocal vectors of the cell that is given.", "The remaining notes are on the crystal's structure and ground state.", "The gap in r²SCAN+rVV10 is typically 20 to 30% too narrow, by our tests."], "structure": {"cell": {"a": 9.249, "b": 9.712, "c": 5.474}, "sites": [["K", "2a", 0, 0, 0.0011], ["Al", "4c", 0.1431, 0.3906, 0.0464], ["H", "4c", 0.0178, 0.729, 0.3637], ["H", "4c", 0.1468, 0.227, 0.4006], ["H", "4c", 0.2156, 0.8845, 0.4404], ["H", "4c", 0.2252, 0.5392, 0.4109], ["P", "4c", 0.1452, 0.6764, 0.7939], ["O", "4c", 0.0204, 0.324, 0.8133], ["O", "4c", 0.0725, 0.248, 0.2761], ["O", "4c", 0.1846, 0.7091, 0.5266], ["O", "4c", 0.2105, 0.536, 0.8614], ["O", "4c", 0.2021, 0.7864, 0.9693], ["O", "4c", 0.2369, 0.9585, 0.3227], ["F", "2b", 0, 0.5, 0.1803]], "relaxed_in": "r²SCAN+rVV10", "starting_structure": "a measured one from the Crystallography Open Database"}, "values": {"electron_frohlich_coupling": 2.59, "electron_polaron_binding_meV": 208, "electron_polaron_mass_m_e": 0.95, "hole_frohlich_coupling": null, "hole_polaron_binding_meV": null, "hole_polaron_mass_m_e": null, "mean_longitudinal_polar_phonon_meV": 78}, "ground_state": {"method": "r²SCAN+rVV10", "program": "dft", "energy_above_hull_meV_per_atom": 0, "magnetic_order": "none"}, "notes_on_the_results": {"notes": ["ε∞ is 2.37 and ε₀ is 5.56, and 1/ε∞ − 1/ε₀, as a mean over directions, is 0.240. The longitudinal polar modes that screen most lie between 24 and 145 meV. One mean stands for them only roughly.", "Electrons, at Γ: the conductivity mass is 0.56, and α uses ⟨√m⟩² = 0.56. Summed over the polar modes, α is 2.59, and with a mean phonon of 78 meV the length √(ħ/2mω) is 9.3 Å. The polaron is bound by 208 meV, and its mass is 0.95.", "Holes, at a point near k = (0.5, 0.5, 0.17): the conductivity mass is 15, and α uses ⟨√m⟩² = 20, over 2 bands. Summed over the polar modes, α is 15.18, and with a mean phonon of 78 meV the length √(ħ/2mω) is 1.6 Å. The polaron is bound by 2120 meV, and its mass is 18000. The bands' mixing, which is left out, would make the polaron heavier. By direction and band, the masses run from about 8.0 to 60 or more, so one mass stands for them only roughly. The polaron's binding and mass are unsure, since so strongly coupled a carrier may well trap itself and hop, which a large polaron's model doesn't describe. None of these numbers for the holes counts as a value, since in r²SCAN+rVV10 another valley at a point near k = (0.08, 0, 0), or a flat stretch of the band, lies within 0.05 eV of their edge, and the model leaves that out."]}, "run_times": {"this_property": ["r²SCAN+rVV10 finite-difference Γ-point phonons with their ground state (52 atoms, 24 k-points): 8.0 min on 16 vCPUs (AMD EPYC).", "r²SCAN DFPT permittivity and Born charges with their ground state (52 atoms, 24 k-points, further k-points of its own for the field's response): 19 s on 16 vCPUs (AMD EPYC).", "r²SCAN+rVV10 single point with band energies, 5 runs (52 atoms, 24 k-points): from 8 s (bands at 1 k-point) to 35 s (bands at 106 k-points) on 16 vCPUs (AMD EPYC), summing to 91 s.", "Together these used 2.6 vCPU-hours."]}}